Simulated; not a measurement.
{"formula": "Sc2PdGa8", "space_group": "P4/mmm", "property": "plasma frequency and Fermi velocity", "method": {"name": "r²SCAN", "program": "The DFT code and BoltzTraP2 26.3.1", "known_error": "In our tests on 28 metals, its plasma frequencies missed the measured ones by 13% in the median and were mostly too high, most of all in the magnets Fe and FeSn, at 1.7 and 2.6 times the measured."}, "notes": ["BoltzTraP2 interpolated the bands from 1768 irreducible k-points. The sums over the Fermi surface are at 300 K, without spin–orbit coupling. The plasma frequency is Drude's, unscreened. All electrons are taken to have one mean free path λ, which isn't calculated. Correlations that make electrons heavier are left out."], "values": {"plasma_frequency_eV": 5.47, "rms_fermi_velocity_1e5_m_per_s": 7.55, "resistivity_times_mean_free_path_1e-16_ohm_m2": 13.2, "lowest_plasma_frequency_eV": 3.88, "highest_plasma_frequency_eV": 6.11, "resistivity_times_mean_free_path_along_best_axis_1e-16_ohm_m2": 10.9, "resistivity_times_mean_free_path_along_worst_axis_1e-16_ohm_m2": 23.0}, "structure": {"cell": {"a": 4.182, "c": 10.727}, "sites": [["Sc", "2g", 0, 0, 0.316], ["Pd", "1a", 0, 0, 0], ["Ga", "2e", 0, 0.5, 0.5], ["Ga", "2h", 0.5, 0.5, 0.3089], ["Ga", "4i", 0, 0.5, 0.1333]], "relaxed_in": "r²SCAN", "starting_structure": "a calculated one from the Alexandria database"}, "ground_state": {"method": "r²SCAN", "program": "dft", "energy_above_hull_meV_per_atom": 2, "magnetic_order": "none"}, "notes_on_the_results": {"notes": ["The plasma frequency is 6.11 eV in the ab plane and 3.88 along c, with a root mean square of 5.47. On their own k-mesh, these sums have 0.34 states per eV and atom at the Fermi level.", "The resistivity times λ is 10.9 × 10⁻¹⁶ Ω m² in the ab plane and 23.0 along c, with a harmonic mean of 13.2."]}, "run_times": {"this_property": ["r²SCAN single point with band energies (11 atoms, 256 k-points, bands at 50 k-points): 20 s on 4 vCPUs (AMD EPYC).", "r²SCAN single point with band energies, 8 runs (11 atoms, 256 k-points): from 8 s (bands at 126 k-points) to 46 s (bands at 1,768 k-points) on 16 vCPUs (AMD EPYC), summing to 2.5 min.", "BoltzTraP2, band interpolation and Boltzmann transport, 5 runs (11 atoms): from 7 s (5 bands, 50 irreducible k-points) to 23 s (5 bands, 1,768 irreducible k-points) on 4 vCPUs (AMD EPYC), summing to 58 s.", "Together these used 45 vCPU-minutes."]}}